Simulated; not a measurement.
{"material": "amorphous SiO₂/largely crystalline HfO₂ with an oxide layer of 50% Na and 50% Ti", "family": "dipole layers between amorphous silica and largely crystalline hafnia", "design": {"dopant": "Ti", "codopant": "Na", "share": 50}, "added_cations_1e14_per_cm2": {"Na": 3.63, "Ti": 3.63}, "method": "Learned potentials made this structure. NEP89 quenched the two films, and PET-MAD relaxed them, and then, with every mass set to 25 u, melted the middle of the stack at 5000 K, held it at 3200 K for 4.5 ps, cooled it to 1400 K in 9 ps and then to 100 K, and relaxed it. r²SCAN at 500 eV (PAW, Γ point, dipole correction) then relaxed it for up to 12 steps, towards 0.12 eV/Å. Atoms tagged 0 stayed where the potentials put them, and those tagged 2 moved as one body. The undoped stacks' and crystalline oxides' values were calculated beforehand in the DFT code, with the same PAW files. A threshold shift is the vacuum step of a blank, which is the same stack with a layer of HfO₂, less this stack's.", "check_against_measurements": "This method missed its check: for six elements, differences between mean shifts were 0.32 V off, where 0.25 was allowed and predicting no change gives 0.44. That supports a large change's direction, and not its size. The other quantities are unchecked. No measured shift was compared for Na. Measured with Ti alone, in other stacks: about +0.25 V for 1 nm of its oxide (Maeng et al., Applied Physics Letters 96, 082905, 2010).", "limits": "There is no silicon channel, gate metal or fixed charge, and the layer was put at the interface by hand. The potentials have no explicit long-range electrostatics. PET-MAD's energies favour large dipoles more than r²SCAN's do, so it probably exaggerates differences between layers. The slab's free faces can set its gap. The melt's height is fixed by an assumed volume for each oxide, which the added thickness mostly repeats.", "note": "This is one small glass. Its step scatters from glass to glass by 0.6 to 1.2 V, depending on the layer, so only the mean of many is a prediction. A state's shares are as the DFT code divides it among the atoms, and another division would give other shares.", "zero_of_the_shifts": "The blank only adds HfO₂ to HfO₂, which should shift nothing, yet its vacuum step lies 0.26 ± 0.05 V from that of the stack with no layer, for an unknown cause. So the zero of these shifts is unsure by about that much, and those from the blank were mostly more negative than the measured ones.", "threshold_shift_of_all_cells_V": {"mean": -0.97, "standard_error": 0.075, "cells": 127, "mean_from_the_stack_with_no_layer": -0.704}, "r2SCAN": {"vacuum_step_hafnia_less_silica_eV": -1.038, "slab_gap_eV": 1.341, "highest_filled_state_shares": {"Si": 0.06, "O": 0.92, "Hf": 0.0, "Na": 0.02, "Ti": 0.0}, "lowest_empty_state_shares": {"Si": 0.01, "O": 0.23, "Hf": 0.03, "Na": 0.0, "Ti": 0.73}, "threshold_shift_V": 0.187, "largest_force_left_eV_per_angstrom": 0.094, "dopants": {"Na": {"effective_coordination_number": 4.76, "oxygen_bond_angstrom": 2.412, "share_of_its_oxygens_on_Si": 0.5, "share_of_its_oxygens_on_Hf": 0.55}, "Ti": {"effective_coordination_number": 4.57, "oxygen_bond_angstrom": 1.898, "share_of_its_oxygens_on_Si": 0.44, "share_of_its_oxygens_on_Hf": 0.56}}, "Si_O_Si_bridges": 41, "oxygens_on_one_Si": 14, "O_O_bonds": 0}, "structure_from_the_learned_potentials": {"cell_angstrom": [10.5, 10.5, 29.0], "elements": "Si O Si O O O O O O Si O O O O Si Si O Si O Si O O O O Si O Si Si O O Si O O Si Si Si O O O Si O Si O O O Si Si Si Si O O O O O O O O O O O Si Si O O Si O O Si O O O O O O O Hf Hf O O Hf O O O Hf O O Hf O Hf O O Hf O Hf O O Hf Hf O O Hf O O Hf O O O O Hf Hf Hf O O O O O Hf O Hf O O O O O O O O Hf Hf O O O Hf Hf Hf O O O O O O Hf Hf O O O O Na Ti O Na Ti O Ti O O Na O O Na O Ti", "tags": "000101000011010100011110011110011111011001010010000110010001110111100011112121111121212121212111112212112121222211122122222112111221221212221222111111111111111111", "positions_angstrom": [[9.522, 5.212, 6.66], [1.116, 10.161, 7.87], [8.882, 2.516, 6.653], [2.243, 8.988, 11.323], [2.77, 6.05, 5.827], [8.42, 0.656, 11.148], [8.828, 3.955, 5.876], [6.67, 3.954, 9.226], [2.35, 8.626, 5.945], [1.227, 9.735, 6.281], [0.312, 8.448, 12.906], [9.544, 9.85, 16.124], [7.623, 1.512, 6.386], [4.516, 8.429, 10.229], [9.323, 7.994, 6.6], [3.337, 4.521, 9.405], [2.025, 3.406, 5.565], [4.542, 7.228, 9.11], [2.175, 1.933, 7.616], [3.514, 9.697, 10.58], [4.419, 0.093, 11.6], [0.856, 1.61, 9.895], [2.502, 3.878, 12.787], [5.944, 7.46, 8.292], [6.15, 8.318, 6.912], [2.325, 0.725, 13.36], [7.808, 6.714, 14.153], [9.821, 8.158, 9.653], [3.055, 0.137, 9.396], [8.635, 5.38, 8.028], [1.447, 2.0, 6.158], [6.549, 0.472, 12.991], [6.013, 2.175, 11.117], [5.176, 8.238, 14.832], [9.014, 4.593, 12.083], [1.66, 4.9, 11.892], [1.71, 0.561, 5.438], [4.177, 3.177, 9.694], [4.03, 9.112, 14.008], [3.375, 7.465, 6.396], [9.518, 6.581, 5.817], [5.314, 1.264, 12.259], [7.717, 8.217, 6.492], [4.334, 5.786, 9.773], [3.365, 7.484, 8.021], [2.111, 4.739, 6.541], [1.256, 7.781, 11.775], [8.258, 4.146, 9.003], [6.875, 0.624, 7.552], [3.033, 4.495, 7.837], [9.944, 7.774, 8.106], [8.523, 3.132, 12.701], [0.104, 4.71, 12.294], [5.924, 9.937, 7.004], [8.842, 2.826, 8.251], [10.237, 9.726, 9.916], [4.935, 7.755, 5.94], [0.576, 4.932, 7.04], [10.242, 9.147, 5.911], [0.265, 7.251, 10.576], [8.667, 10.181, 9.9], [5.709, 2.708, 9.61], [5.98, 1.523, 8.544], [8.25, 8.536, 10.157], [2.927, 10.233, 14.49], [8.787, 4.529, 10.484], [8.304, 5.944, 12.761], [1.67, 0.915, 8.768], [10.326, 1.927, 6.281], [8.086, 10.448, 8.397], [2.021, 4.66, 10.326], [4.505, 6.832, 15.201], [7.597, 8.51, 18.061], [7.725, 1.592, 14.898], [1.436, 4.607, 23.558], [2.728, 2.578, 14.214], [8.441, 6.052, 22.028], [9.718, 0.44, 13.726], [10.291, 8.044, 18.175], [10.302, 5.992, 18.83], [7.477, 3.598, 18.277], [1.334, 1.01, 19.909], [6.684, 2.216, 21.552], [10.142, 2.088, 19.412], [1.43, 2.163, 23.495], [4.655, 3.203, 19.317], [3.185, 3.459, 23.134], [6.168, 1.158, 17.471], [6.686, 3.466, 23.138], [0.028, 1.538, 17.514], [4.939, 9.857, 23.554], [3.224, 1.617, 19.349], [10.183, 7.459, 21.537], [4.589, 5.197, 16.269], [8.373, 1.202, 19.803], [1.535, 5.843, 19.893], [9.622, 1.578, 15.723], [5.781, 1.624, 15.493], [6.689, 10.186, 21.741], [8.442, 9.864, 23.552], [6.504, 2.263, 19.3], [3.189, 4.93, 21.742], [7.312, 5.531, 15.106], [6.543, 6.846, 19.135], [10.186, 10.185, 21.731], [5.083, 0.723, 19.841], [3.184, 2.209, 21.546], [2.934, 3.875, 15.784], [4.939, 0.8, 22.032], [10.189, 8.713, 23.12], [1.437, 0.797, 22.02], [10.178, 2.213, 21.541], [4.748, 2.172, 13.485], [4.998, 5.839, 19.984], [8.754, 6.164, 17.247], [8.437, 2.171, 23.504], [4.939, 6.048, 22.031], [6.169, 5.744, 17.483], [3.19, 8.711, 23.124], [6.699, 7.464, 21.546], [3.193, 7.457, 21.542], [3.191, 10.182, 21.734], [4.933, 4.609, 23.562], [3.314, 0.102, 18.049], [3.461, 5.765, 17.715], [1.439, 7.416, 23.49], [3.728, 0.863, 15.429], [1.023, 3.694, 16.902], [5.154, 9.879, 17.995], [8.449, 7.42, 23.503], [6.688, 4.936, 21.749], [0.781, 5.556, 17.105], [8.437, 0.804, 22.026], [1.438, 6.043, 22.024], [3.314, 4.902, 19.4], [4.932, 2.166, 23.508], [8.443, 6.294, 19.863], [4.944, 7.417, 23.501], [8.438, 4.614, 23.559], [10.188, 4.93, 21.738], [0.867, 2.416, 15.118], [6.694, 8.714, 23.13], [10.184, 3.46, 23.13], [1.44, 9.857, 23.545], [9.267, 3.537, 16.207], [5.563, 9.238, 16.06], [5.23, 8.329, 19.077], [1.264, 9.779, 17.563], [7.801, 4.671, 16.76], [2.264, 3.214, 18.493], [0.749, 0.526, 11.727], [8.934, 8.112, 16.99], [10.213, 3.936, 18.827], [8.217, 1.34, 12.902], [2.046, 6.461, 12.248], [5.733, 3.472, 15.941], [6.41, 8.65, 11.698], [8.974, 7.709, 14.851], [1.563, 9.53, 15.146], [9.12, 8.873, 19.978], [6.523, 7.8, 13.883], [10.303, 9.268, 14.467]]}, "structure_after_r2SCAN": {"cell_angstrom": [10.5, 10.5, 29.0], "elements": "Si O Si O O O O O O Si O O O O Si Si O Si O Si O O O O Si O Si Si O O Si O O Si Si Si O O O Si O Si O O O Si Si Si Si O O O O O O O O O O O Si Si O O Si O O Si O O O O O O O Hf Hf O O Hf O O O Hf O O Hf O Hf O O Hf O Hf O O Hf Hf O O Hf O O Hf O O O O Hf Hf Hf O O O O O Hf O Hf O O O O O O O O Hf Hf O O O Hf Hf Hf O O O O O O Hf Hf O O O O Na Ti O Na Ti O Ti O O Na O O Na O Ti", "tags": "000101000011010100011110011110011111011001010010000110010001110111100011112121111121212121212111112212112121222211122122222112111221221212221222111111111111111111", "positions_angstrom": [[9.522, 5.212, 6.66], [1.116, 10.161, 7.87], [8.882, 2.516, 6.653], [2.272, 8.878, 11.286], [2.77, 6.05, 5.827], [8.375, 0.524, 11.156], [8.828, 3.955, 5.876], [6.67, 3.954, 9.226], [2.35, 8.626, 5.945], [1.227, 9.735, 6.281], [0.323, 8.242, 12.831], [9.637, 9.552, 16.069], [7.623, 1.512, 6.386], [4.546, 8.424, 10.213], [9.323, 7.994, 6.6], [3.352, 4.497, 9.398], [2.025, 3.406, 5.565], [4.542, 7.228, 9.11], [2.175, 1.933, 7.616], [3.519, 9.661, 10.577], [4.465, 0.04, 11.566], [0.837, 1.593, 9.888], [2.565, 3.733, 12.753], [5.944, 7.46, 8.292], [6.15, 8.318, 6.912], [2.426, 0.483, 13.276], [7.862, 6.461, 14.103], [9.841, 8.099, 9.658], [3.036, 0.123, 9.418], [8.635, 5.38, 8.028], [1.447, 2.0, 6.158], [6.551, 0.373, 13.011], [6.058, 2.127, 11.102], [5.218, 7.902, 14.734], [9.087, 4.413, 12.063], [1.71, 4.764, 11.882], [1.71, 0.561, 5.438], [4.202, 3.165, 9.699], [4.106, 8.816, 13.903], [3.375, 7.465, 6.396], [9.518, 6.581, 5.817], [5.367, 1.197, 12.228], [7.717, 8.217, 6.492], [4.32, 5.785, 9.77], [3.365, 7.484, 8.021], [2.111, 4.739, 6.541], [1.308, 7.639, 11.711], [8.258, 4.146, 9.003], [6.875, 0.624, 7.552], [3.033, 4.495, 7.837], [9.944, 7.774, 8.106], [8.616, 2.954, 12.696], [0.167, 4.557, 12.3], [5.924, 9.937, 7.004], [8.842, 2.826, 8.251], [10.246, 9.669, 9.93], [4.935, 7.755, 5.94], [0.576, 4.932, 7.04], [10.242, 9.147, 5.911], [0.324, 7.152, 10.49], [8.67, 10.106, 9.884], [5.729, 2.698, 9.616], [5.98, 1.523, 8.544], [8.263, 8.456, 10.132], [3.029, 9.969, 14.391], [8.846, 4.408, 10.473], [8.357, 5.741, 12.707], [1.67, 0.915, 8.768], [10.326, 1.927, 6.281], [8.086, 10.448, 8.397], [2.029, 4.563, 10.306], [4.557, 6.477, 15.042], [7.738, 8.166, 17.995], [7.847, 1.306, 14.862], [1.599, 4.179, 23.447], [2.798, 2.357, 14.111], [8.604, 5.624, 21.917], [9.806, 0.204, 13.676], [10.433, 7.677, 18.076], [10.457, 5.618, 18.741], [7.597, 3.263, 18.21], [1.488, 0.607, 19.797], [6.847, 1.788, 21.441], [10.308, 1.709, 19.322], [1.592, 1.735, 23.385], [4.812, 2.795, 19.227], [3.348, 3.031, 23.024], [6.319, 0.79, 17.359], [6.849, 3.038, 23.028], [0.216, 1.207, 17.414], [5.102, 9.43, 23.444], [3.379, 1.223, 19.252], [10.346, 7.031, 21.426], [4.745, 4.876, 16.159], [8.543, 0.816, 19.679], [1.692, 5.433, 19.789], [9.759, 1.278, 15.667], [5.89, 1.326, 15.425], [6.852, 9.758, 21.631], [8.605, 9.436, 23.442], [6.665, 1.88, 19.194], [3.352, 4.502, 21.632], [7.376, 5.257, 15.035], [6.684, 6.485, 19.067], [10.349, 9.757, 21.62], [5.253, 0.32, 19.735], [3.347, 1.781, 21.436], [3.097, 3.522, 15.722], [5.102, 0.372, 21.922], [10.352, 8.285, 23.01], [1.6, 0.369, 21.909], [10.341, 1.785, 21.43], [4.801, 2.092, 13.451], [5.173, 5.423, 19.877], [8.88, 5.812, 17.154], [8.6, 1.743, 23.393], [5.102, 5.62, 21.92], [6.294, 5.427, 17.39], [3.354, 8.283, 23.014], [6.862, 7.036, 21.435], [3.356, 7.029, 21.431], [3.354, 9.754, 21.623], [5.096, 4.182, 23.452], [3.479, -0.272, 17.94], [3.619, 5.364, 17.626], [1.602, 6.988, 23.38], [3.868, 0.565, 15.317], [1.172, 3.348, 16.842], [5.311, 9.496, 17.934], [8.612, 6.992, 23.392], [6.851, 4.509, 21.638], [0.905, 5.209, 17.004], [8.6, 0.376, 21.915], [1.601, 5.616, 21.913], [3.479, 4.502, 19.306], [5.095, 1.738, 23.398], [8.599, 5.907, 19.759], [5.107, 6.989, 23.39], [8.601, 4.186, 23.449], [10.351, 4.503, 21.628], [0.966, 2.146, 15.03], [6.857, 8.286, 23.02], [10.348, 3.032, 23.02], [1.603, 9.43, 23.435], [9.371, 3.201, 16.154], [5.607, 8.823, 16.008], [5.379, 7.964, 19.044], [1.394, 9.444, 17.496], [7.908, 4.338, 16.675], [2.417, 2.827, 18.419], [0.767, 0.403, 11.687], [9.065, 7.762, 16.918], [10.382, 3.563, 18.731], [8.285, 1.17, 12.93], [2.102, 6.331, 12.204], [5.924, 3.165, 15.899], [6.44, 8.579, 11.704], [9.038, 7.431, 14.799], [1.656, 9.278, 15.049], [9.27, 8.465, 19.882], [6.589, 7.538, 13.806], [10.38, 9.014, 14.417]]}, "run_times": ["melt and quench of 2 cells with the learned potential PET-MAD, 64 runs (162 atoms): 1,758 to 5,861 s each on 4 vCPUs (AMD EPYC, Intel Xeon).", "r²SCAN relaxation, 127 runs (162 atoms): 90 to 885 s each on 16 vCPUs (AMD EPYC, Intel Xeon).", "HSE06 single point, 4 runs (162 atoms): 445 to 780 s each on 16 vCPUs (AMD EPYC, Intel Xeon)."]}